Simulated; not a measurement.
{"formula": "La2YCuS5", "space_group": "Pnma", "property": "electric field gradients and quadrupole couplings", "method": {"name": "r²SCAN", "program": "dft", "known_error": "In our tests on 74 crystals, 83 quadrupole couplings of various elements lay typically 10% from the measured ones, and within 25% four times in five, though small ones can be far off."}, "notes": ["The gradients are for atoms at rest. Vzz is the tensor's principal value of largest size. A coupling is the size of eQVzz/h, for the isotope's tabulated quadrupole moment Q (Stone, IAEA, INDC(NDS)-0833, 2021). A site's number counts its element's sites in the structure's order.", "The remaining notes are on the crystal's structure and ground state.", "r²SCAN puts Cu's and Ag's filled d levels too high, so such a compound's gap is typically 0.6 to 1.1 eV too narrow, and can close."], "values": {"sites": {"La1": {"Vzz_1e21_V_per_m2": -5.19, "asymmetry": 0.66, "isotope": "139La", "quadrupole_coupling_size_MHz": 25.9, "highest_NQR_line_MHz": 5.29}, "La2": {"Vzz_1e21_V_per_m2": 5.25, "asymmetry": 0.2, "isotope": "139La", "quadrupole_coupling_size_MHz": 26.2, "highest_NQR_line_MHz": 5.58}, "Y": {"Vzz_1e21_V_per_m2": 1.62, "asymmetry": 0.32}, "Cu": {"Vzz_1e21_V_per_m2": -1.83, "asymmetry": 0.44, "Vzz_axis": "towards a neighbouring S", "isotope": "63Cu", "quadrupole_coupling_size_MHz": 9.75, "highest_NQR_line_MHz": 5.03}, "S1": {"Vzz_1e21_V_per_m2": -3.56, "asymmetry": 0.07, "isotope": "33S", "quadrupole_coupling_size_MHz": 5.97, "highest_NQR_line_MHz": 2.99}, "S2": {"Vzz_1e21_V_per_m2": -4.52, "asymmetry": 0.62, "isotope": "33S", "quadrupole_coupling_size_MHz": 7.59, "highest_NQR_line_MHz": 4.03}, "S3": {"Vzz_1e21_V_per_m2": -1.89, "asymmetry": 0.16, "isotope": "33S", "quadrupole_coupling_size_MHz": 3.17, "highest_NQR_line_MHz": 1.59}, "S4": {"Vzz_1e21_V_per_m2": -4.0, "asymmetry": 0.74, "isotope": "33S", "quadrupole_coupling_size_MHz": 6.72, "highest_NQR_line_MHz": 3.65}, "S5": {"Vzz_1e21_V_per_m2": 1.47, "asymmetry": 0.25, "isotope": "33S", "quadrupole_coupling_size_MHz": 2.47, "highest_NQR_line_MHz": 1.25}}}, "structure": {"cell": {"a": 11.828, "b": 3.983, "c": 17.043}, "sites": [["La", "4c", 0.0253, 0.25, 0.1758], ["La", "4c", 0.3691, 0.25, 0.0997], ["Y", "4c", 0.3021, 0.25, 0.8648], ["Cu", "4c", 0.413, 0.25, 0.4993], ["S", "4c", 0.0111, 0.25, 0.6986], ["S", "4c", 0.0929, 0.25, 0.9278], ["S", "4c", 0.1139, 0.25, 0.4653], ["S", "4c", 0.2638, 0.25, 0.2705], ["S", "4c", 0.313, 0.25, 0.6128]], "relaxed_in": "r²SCAN", "starting_structure": "a guess, made by putting other elements into another crystal's structure, and relaxing or resizing it with learned potentials"}, "ground_state": {"method": "r²SCAN", "program": "dft", "energy_above_hull_meV_per_atom": 0, "magnetic_order": "none"}, "notes_on_the_results": {"notes": ["By Löwdin's projections, Cu's d orbitals hold 9.78 electrons, and dxy + dx²−y² − (dxz + dyz)/2 − dz² is +0.04, with z along the axis of Vzz. These counts move charge from anions to cations, so they compare only between sites with like neighbours, and to about 0.03 electron. A positive imbalance makes Vzz more positive, but uneven p orbitals, which aren't counted, often outweigh it."]}, "run_times": {"this_property": ["r²SCAN single point with electric field gradients (36 atoms, 60 k-points): 28 s on 16 vCPUs (AMD EPYC).", "r²SCAN single point (36 atoms, 60 k-points): 50 s on 16 vCPUs (AMD EPYC).", "Together these used 21 vCPU-minutes."]}}